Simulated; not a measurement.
{"film": "amorphous In–Ga oxide (In:Ga = 1:1)", "defect": "one added H", "method": "Plane-wave PAW DFT in VASP 6.6.1, with the potentials In_d, Ga_d_GW, Zn, O and H, at 450 eV, in a periodic amorphous cell of about 72 metal atoms, made self-consistent at the one k-point (¼, ¼, ¼). Each run begins with a rough one in PBEsol, which in a charged cell gives a BRMIX warning, as it starts from neutral atoms. Every run is a single point at a structure that r²SCAN relaxed in our DFT code, in a cell that a learned potential had quenched. A defect's structure is a minimum from a search about one site. It needn't be the lowest there, nor its charge the stable one. The cell has one defect for about 100 O, and a uniform background cancels any charge. Its O are matched to the perfect film's by the least movement, which also names any vacant site, and a distance from the defect is from the nearest of that site and its H. r²SCAN and LAK are meta-GGAs, and HSE06 is a screened hybrid. A shift is a core electron's binding energy, as XPS sees it, less its element's mean in the perfect cell. An initial-state shift has no hole, and is that of the depth of r²SCAN's 1s level, for the metals too. A shift with the hole comes from the cost in total energy of taking an electron from one atom's O 1s, In 3d, Ga 2p or Zn 2p shell and out of the cell, while the valence electrons relax, without spin, and the atoms and the other core electrons are held. That cost less the 1s level's depth is set against its mean over eight O, or two atoms of that metal, drawn at random from the perfect cell, and the difference is added to the initial-state shift. A defect's cell is aligned with the perfect one on the levels of the half of the atoms that lie furthest from the defect. The atoms described are any hydroxyl's O, the nearest metal to any H on metal and, where electrons are trapped, the nearby metal or pair of metals whose spheres gain most s electrons in r²SCAN. Beside an H, those must also match the metals that hold the electrons in our DFT code. If that leaves no O or no metal, the most changed one is added, which is that within 4 Å whose 1s level the defect moves most, up or down. In, Ga and Zn count as bonded to O within 2.65, 2.35 and 2.5 Å, and to H within 2.45, 2.2 and 2.25, and H to O within 1.3.", "film's_making": "The film is modelled by 8 cubic, periodic and stoichiometric cells of 180 atoms, with no surface and no hydrogen of their own. A learned potential cooled each from a melt, at 10 K/ps from 1,900 to 700 K, at no pressure. r²SCAN relaxed the cells to zero pressure, though a cube keeps a shear stress of about 1 GPa, and aged them: it put a vacancy (neutral, and +2) or a proton at each O, or a hydride beside each metal atom, relaxed, undid that and relaxed again, and kept any form that was over 0.04 eV lower with no O–O or metal–metal bond. A wider search can still find lower ones. A sputtered or ALD film isn't made so, and its structure may differ.", "known_errors": "An initial-state shift can have the wrong sign beside a defect: in our first 450 or so defects, r²SCAN's hole added 0.4 to 1.0 eV at a hydroxyl, and took 0.3 to 1.0 eV from a metal with trapped electrons, 0.2 ± 0.1 from a hydride's metal and 0.1 ± 0.2 from an O beside a vacancy. Beside a charged defect that was alone, with no free carriers, the shifts would be roughly 0.2 eV higher for each positive charge and lower for each negative one, which can be 100% of them, and that isn't added. The few drawn atoms leave the zero of the shifts with a hole unsure by about 0.04 eV, or 8% of a shift of 0.5 eV. In five defects' cells, a cutoff of 600 eV or four k-points moved r²SCAN's shifts by at most 0.01 eV, or 2% of their mean size. Between gases, such shifts were within about 5% of those of PySCF with all electrons, though each metal had only two or three gases. No larger cell was tried, and no second code has repeated a film.", "lab_check": "Against hydroxyls' measured O 1s shifts in eight crystalline hydroxides and oxyhydroxides, r²SCAN's were 14% (0.16 eV) off on average, mostly too small, which passes our bar of 25%. LAK's and HSE06's were 12% off. In amorphous InGaZnO₄, ZnGa₂O₄ and ZnAl₂O₄, seven separations of O 1s from a metal's line, less the same in that metal's own oxide, were 92% (0.23 eV) off in r²SCAN, which misses that bar, though the sources themselves scatter by 0.1 to 0.3 eV. The shifts of metal–metal bonds in GaSe and InSe had the right sign and were 33% too small, but are too few for a test. No shift at a vacancy or a hydride was checked.", "series": "XPS shifts: added H atoms in amorphous In–Ga oxide (In:Ga = 1:1)", "cell": {"name": "cell 3, site 149", "atoms_with_no_defect": "In36 Ga36 O108", "side_Å": 13.2, "film's_density_g/cm³": 6.02}, "charge": "+1", "hydrogen_is": "a hydroxyl", "atoms_within_4_Å_of_the_defect_or_described_below,_by_their_numbers_in_this_cell,_xyz_in_Å": "H 180: 0.00 0.00 0.00; O 107: -0.52 -0.88 0.20; O 128: 0.86 1.16 -0.22; Ga 48: -0.25 -1.25 2.00; O 90: 0.27 -0.41 -2.62; In 29: -0.69 -2.01 -1.60; Ga 57: 1.80 0.81 -1.94; In 2: -0.35 2.83 0.29; O 158: 0.47 0.05 3.06; In 19: 2.50 -1.81 0.29; O 122: 2.96 -0.39 -1.09; O 149: 1.24 -2.38 1.83; O 88: -1.65 2.46 -1.35; In 7: 2.57 1.84 0.91; O 179: -2.02 1.11 2.37; O 143: 1.10 -3.11 -0.71; O 127: 0.82 2.66 2.14; O 103: 3.07 -0.11 1.68; In 14: -0.97 1.31 -3.13; O 176: -3.68 0.00 0.01; O 106: -1.75 -2.07 2.60; O 73: 1.01 2.23 -2.87; O 84: -2.78 -2.28 -1.46; O 119: 2.98 2.41 -1.11", "about_this_form": ["The film doesn't go back once this defect is undone, so its changes include a lasting rearrangement."], "atoms": [{"line": "O 1s of atom 107", "is": "a hydroxyl's O", "neighbours_(and_how_many_O_each_metal_has)": "Ga at 1.86 Å (4 O), In at 2.14 Å (5 O); H at 1.038 Å", "from_the_defect_Å": 1.04, "in_the_perfect_film": "Ga at 1.84 Å (4 O), In at 2.15 Å (5 O), In at 2.18 Å (6 O)", "moved_from_there_Å": 0.18, "initial-state_shift_in_r²SCAN_eV": 0.54, "of_which_the_change_from_the_perfect_film_eV": 0.83, "shift_with_the_hole_eV": {"r²SCAN": 1.06, "LAK": 1.17, "HSE06": 1.06}}, {"line": "In 3d of atom 19", "is": "the most changed metal within 4 Å", "neighbours": "O at 2.04, 2.07, 2.10, 2.16 and 2.27 Å; nearest metal In at 3.09 Å", "from_the_defect_Å": 3.1, "in_the_perfect_film": "O at 2.06, 2.16, 2.18, 2.22, 2.25 and 2.30 Å; nearest metal Ga at 2.77 Å", "moved_from_there_Å": 1.25, "initial-state_shift_in_r²SCAN_eV": 0.55, "of_which_the_change_from_the_perfect_film_eV": 0.39, "shift_with_the_hole_eV": {"r²SCAN": 0.53, "LAK": 0.54, "HSE06": 0.57}}], "other_atoms_within_4_Å": {"columns": "the atom (and its neighbours), its distance from the defect in Å, its initial-state shift in r²SCAN, and the change in that from the perfect film, in eV", "rows": ["O 128 (In2Ga, was In3Ga) 1.46 -0.13 0.03", "Ga 48 (4 O) 2.37 0.23 0.12", "O 90 (In3Ga) 2.66 0.38 0.26", "In 29 (5 O) 2.67 0.57 0.33", "Ga 57 (6 O) 2.77 0.13 0.29", "In 2 (5 O) 2.86 -0.01 -0.05", "O 158 (InGa2) 3.09 -0.03 0.12", "O 122 (InGa2) 3.18 0.25 0.30", "O 149 (InGa2, was InGa3) 3.25 0.52 0.30", "O 88 (In4) 3.26 0.20 -0.01", "In 7 (5 O) 3.29 0.78 -0.12", "O 179 (In3) 3.31 -0.23 0.03", "O 143 (In3Ga) 3.37 0.83 0.60", "O 127 (In3Ga, was In2Ga) 3.51 0.21 0.50", "O 103 (In3Ga) 3.51 0.82 0.07", "In 14 (6 O) 3.53 -0.18 0.14", "O 176 (In2Ga) 3.68 -0.51 -0.10", "O 106 (In2Ga, was In3Ga) 3.76 0.31 -0.14", "O 73 (In2Ga2) 3.77 0.19 0.26", "O 84 (InGa2) 3.88 0.40 0.07", "O 119 (InGa3) 3.99 0.07 -0.02"]}, "initial-state_shifts_in_r²SCAN_of_the_cell's_107_O_other_than_a_hydroxyl's": {"mean_change_from_the_perfect_film_of_the_15_within_4_Å_eV": 0.15, "greatest_eV": {"here": 0.83, "at_the_same_sites_in_the_perfect_film": 0.81}, "number_over_+0.8_eV": {"here": 2, "at_the_same_sites_in_the_perfect_film": 1}}, "rough_addition_to_the_shifts_beside_the_defect_if_it_were_alone,_with_no_background_or_free_carriers,_as_a_point_charge_in_the_film's_calculated_static_permittivity_eV": 0.2, "mean_seconds_for_one_hole_on_16_vCPUs,_with_the_last_two_starting_from_r²SCAN's_orbitals": {"the start in PBEsol": 320, "r²SCAN": 553, "LAK": 744, "HSE06": 3744}, "run_times": ["r²SCAN ground state, with core levels and field gradients, in VASP, 2 runs (180 to 181 atoms): 501 to 611 s each on 16 vCPUs (Intel Xeon).", "single points with a core hole in r²SCAN, then LAK, then HSE06, in VASP, 2 runs (181 atoms): 5,343 to 5,383 s each on 16 vCPUs (AMD EPYC, Intel Xeon).", "LAK ground state, with core levels and field gradients, in VASP (181 atoms): 552 s on 16 vCPUs (AMD EPYC).", "HSE06 ground state, with core levels and field gradients, in VASP (181 atoms): 2,936 s on 16 vCPUs (AMD EPYC)."]}